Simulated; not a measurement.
{"formula": "Ca3CeNp2N6", "space_group": "C2/m", "property": "Mössbauer parameters", "of": {"nucleus": "237Np"}, "method": {"name": "r²SCAN", "program": "dft", "known_error": "In our tests its isomer shifts missed 6 measured ones by 6 mm/s on average, of a range of 92."}, "notes": ["The parameters are for atoms at rest. They are calculated with harder PAW data than usual. Velocities are for the γ ray of 59.54 keV. The coupling is eQVzz, for the ground level's tabulated quadrupole moment Q of +3886 mb (Stone, IAEA, INDC(NDS)-0833, 2021).", "The isomer shift is against NpAl₂, from the density at the nucleus by a straight line that is fitted to the measured shifts of 6 sites. So few sites, of which only one is in a metal, make the known error itself unsure. The one of Np(VI) was missed by 16 mm/s when it was left out of the fit. We haven't compared this nucleus's calculated couplings with measured ones.", "Spin–orbit coupling is left out, which can move the gradients at and beside Ce and Np. In our tests it moved some heavy elements' by next to nothing, and Bi's in Bi₂Se₃ by over half.", "The gradients are those of the magnetic state, whose order, uneven filling of the orbitals or slight distortion can give a site a gradient or an asymmetry that the structure's symmetry forbids.", "The remaining notes are on the crystal's structure and ground state.", "A partly filled 5f shell has several states in r²SCAN, and a calculation can end in one that is up to 0.1 eV per atom above the lowest, with another gap and another ranking of the magnetic orders.", "The ground state's moments on neptunium are the spins alone, without the orbital moments that spin–orbit coupling brings. The real moments on neptunium, and their order, may be quite different, or they may vanish.", "r²SCAN puts the filled 5f levels of neptunium too high and the empty ones too low, so the real gap may be much wider than r²SCAN's.", "r²SCAN can choose the wrong magnetic order, or give one to a crystal that really has none."], "structure": {"cell": {"a": 15.328, "b": 3.538, "c": 6.996, "beta": 102.46}, "sites": [["Ca", "2a", 0, 0, 0], ["Ca", "4i", 0.3331, 0, 0.6665], ["Ce", "2c", 0, 0, 0.5], ["Np", "4i", 0.3333, 0, 0.1659], ["N", "4i", 0.1626, 0, 0.6051], ["N", "4i", 0.173, 0, 0.0652], ["N", "4i", 0.4916, 0, 0.2626]], "relaxed_in": "r²SCAN", "starting_structure": "a calculated one from the Alexandria database"}, "values": {"sites": {"Np": {"isomer_shift_mm_per_s": -12, "quadrupole_coupling_mm_per_s": null}}}, "ground_state": {"method": "r²SCAN", "program": "dft", "energy_above_hull_meV_per_atom": 7, "magnetic_order": "antiferromagnetic"}, "notes_on_the_results": {"notes": ["At Np the calculation gives a quadrupole coupling eQVzz of +65.43 mm/s, from Vzz = +33.4 at 56° to its shortest bond (to N) and η = 0.43, with Vzz in 10²¹ V/m².", "No quadrupole coupling is given as a value, since the f shell may be partly filled, and this calculation can't be relied on for which of its orbitals are filled.", "No hyperfine field is given, since at Np it usually comes mostly from the 5f electrons' orbital moment, which needs spin–orbit coupling.", "The remaining notes are on the crystal's structure and ground state.", "Against the structure on which the magnetic orders were first compared, the lowest one's relaxation shifts atoms by up to 0.04 Å."]}, "run_times": {"this_property": ["r²SCAN single point with electric field gradients (24 atoms, 144 k-points, spin-polarised, 800 eV cutoff): 22 min on 16 vCPUs (Intel Xeon)."]}}